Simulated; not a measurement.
{"formula": "CuNiPuO6", "space_group": "P4_2nm", "property": "relaxed structure and formation energy", "method": {"name": "r²SCAN+U (U = 2.4 eV on Ni and 1 eV on Pu)", "program": "dft", "known_error": "On 18 oxides and halides of Np and Pu in our tests, each left out of the fit of its elements' energies, it missed measured formation enthalpies by 0.04 eV per atom on average, but, partly against estimated enthalpies, it put some halides 0.05 to 0.27 too low."}, "notes": ["A learned potential took the relaxation's first steps, and DFT finished it. No distortion of lower symmetry was looked for, except any that an order of spins or orbitals brings, so the crystal may be unstable against one.", "The values with spin–orbit coupling rest on a further run, with no atom moved and the spins started along c. All the others leave it out.", "The hull is built from a list of measured and predicted phases of these elements, in the same method. Most of those were relaxed by a learned potential and then loosely by DFT, which in a few left the potential's cell as it was.", "The energies of the metals with a U, and of O₂, F₂ and Cl₂, each have a shift that is fitted to measured formation enthalpies.", "The density takes Pu's mass number as 244.", "A label such as O1 counts that element's sites, in the structure's order.", "The formation energy is relative to fcc Cu, Ni's fitted energy, Pu's fitted energy and O₂'s fitted energy.", "Our list of phases has no other structure of this formula, so none was compared.", "r²SCAN binds monovalent Cu in oxides too weakly against divalent Cu and the metal, by about 0.1 eV for each Cu atom in our test against measurement. So it makes Cu₂O unstable against CuO and Cu, though the real one is stable.", "The moments on plutonium are the spins alone, without the orbital moment, which opposes the spin and is usually as large or larger. The real moments on plutonium, and their order, may be quite different, or they may vanish.", "Plutonium has no stable isotope, so this crystal is radioactive.", "The formation energy isn't corrected for spin–orbit coupling.", "r²SCAN+U can choose the wrong magnetic order, or give one to a crystal that really has none."], "caution": "Some of these results are doubtful; see the notes after them.", "structure": {"cell": {"a": 4.68, "c": 9.107}, "sites": [["Cu", "2a", 0, 0, 0], ["Ni", "2a", 0, 0, 0.3313], ["Pu", "2a", 0, 0, 0.6647], ["O", "4c", 0.1919, 0.1919, 0.1645], ["O", "4c", 0.1975, 0.1975, 0.4982], ["O", "4c", 0.1954, 0.1954, 0.8319]], "relaxed_in": "r²SCAN+U (U = 2.4 eV on Ni and 1 eV on Pu)", "before_relaxation": {"source": "a calculated one from the Alexandria database", "space_group": "P4_2nm", "cell": {"a": 4.846, "c": 8.968}, "sites": [["Cu", "2a", 0, 0, 0], ["Ni", "2a", 0, 0, 0.3286], ["Pu", "2a", 0, 0, 0.6638], ["O", "4c", 0.1883, 0.1883, 0.1586], ["O", "4c", 0.1877, 0.1877, 0.5013], ["O", "4c", 0.1885, 0.1885, 0.8348]]}}, "values": {"formation_energy_eV_per_atom": -1.527, "energy_above_hull_meV_per_atom": 150, "band_gap_eV": 0.0, "states_at_fermi_level_per_eV_per_atom": 0.09, "unenhanced_sommerfeld_coefficient_mJ_per_K2_per_mol_of_atoms": 0.22, "density_g_per_cm3": 7.7, "volume_Å3_per_atom": 11.08, "magnetic_order": "ferrimagnetic", "kind_of_order_is_decided_in_this_method": true, "net_moment_μB_per_formula_unit": 1.0, "band_gap_with_spin_orbit_eV": 0.0, "states_at_fermi_level_with_spin_orbit_per_eV_per_atom": 0.08, "dimensions_of_bonding": 3, "is_polar": true, "nearest_neighbours_Å": {"Cu–O": 1.96, "Ni–O": 1.98, "Pu–O": 2.0}, "neighbours": {"Cu": "6 O (2 at 1.96 and 4 at 2.00 Å) [CuO₆ octahedron, angles 80 to 100°]", "Ni": "6 O (2 at 1.98, 2 at 2.01 and 2 at 2.02 Å) [NiO₆ octahedron, angles 80 to 99°]", "Pu": "6 O (4 at 2.00 and 2 at 2.04 Å) [PuO₆ octahedron, angles 81 to 99°]", "O1": "1 Cu at 1.96 Å, 1 Ni at 1.98 Å and 1 Pu at 2.04 Å", "O2": "1 Pu at 2.00 Å, 1 Cu at 2.00 Å and 1 Ni at 2.01 Å", "O3": "1 Pu at 2.00 Å, 1 Cu at 2.00 Å and 1 Ni at 2.02 Å"}, "shortest_distances_of_other_pairs_Å": {"Cu–Ni": 3.02, "Ni–Pu": 3.04, "Cu–Pu": 3.05}, "lowest_mixture_of_other_formulas": [{"formula": "PuO2", "space_group": "Fm-3m", "share_of_atoms": 0.333, "formation_energy_eV_per_atom": -3.613, "structure_is_from": "the Materials Project"}, {"formula": "Cu3O4", "space_group": "P2_1/c", "share_of_atoms": 0.259, "formation_energy_eV_per_atom": -0.753, "structure_is_by_analogy": true}, {"formula": "Ni7O8", "space_group": "Fm-3m", "share_of_atoms": 0.238, "formation_energy_eV_per_atom": -1.166, "structure_is_from": "our own calculations"}, {"formula": "O2", "share_of_atoms": 0.169}], "energy_above_that_mixture_meV_per_atom": 150}, "notes_on_the_results": {"notes": ["The states at the Fermi level are averaged over about 0.1 eV. Its bands overlap so little that this average may be what gives it most of them, so they and the Sommerfeld coefficient are only rough.", "Through its 6 O, Cu shares edges with 1 Ni and 1 Pu, and corners with 4 Ni and 4 Pu. Through its 6 O, Ni shares edges with 1 Cu and 1 Pu, and corners with 4 Cu and 4 Pu. Through its 6 O, Pu shares edges with 1 Cu and 1 Ni, and corners with 4 Cu and 4 Ni.", "Occupations of the d and f shells' natural orbitals, out of 1 for each spin, with U = 2.4 eV on Ni and 1 eV on Pu: Ni, majority 0.99 × 2, 0.98, 0.95, 0.94 and minority 0.99 × 3, 0.19, 0.17; Pu, majority 0.99, 0.54 × 2, 0.53, 0.29, 0.25, 0.19 and minority 0.34, 0.33, 0.31, 0.21, 0.17, 0.14, 0.01. These 5f orbitals are found without spin–orbit coupling, which would mix them, so the real states are combinations of them.", "The electrons with a U may settle in several states, and this is the lowest that a search found in this cell.", "It has no gap, as the valence and conduction bands overlap, by at least 0.07 eV.", "With spin–orbit coupling it has no gap, as the valence and conduction bands, of both spins together, overlap by at least 0.10 eV. Without it there is none, as they overlap by at least 0.07 eV. The two overlaps come from different k-points, so a change in them needn't all be the coupling's.", "The crystal comes out as a metal with its U, which suits insulators: a U favours moments, and an order of charges or orbitals that would open a gap can be missed."]}, "run_times": {"relaxation_and_ground_state": ["The learned potential PET-OMat, first guess at the structure, which DFT may not use (18 atoms): 13 s on 4 vCPUs (AMD EPYC).", "r²SCAN+U single point, 35 runs (18 atoms): from 35 s (32 k-points, spin-polarised, light settings) to 4.2 min (192 k-points, spin-polarised) on 4 vCPUs (Intel Xeon), summing to 71 min.", "r²SCAN+U single point, 19 runs (spin-polarised): from 39 s (36 atoms, 75 k-points, light settings) to 5.7 min (36 atoms, 64 k-points, light settings) on 16 vCPUs, summing to 26 min.", "r²SCAN+U search for the lowest filling of the orbitals, 4 runs (18 atoms, 18 k-points, spin-polarised, light settings): 31 s to 2.5 min each on 4 vCPUs (Intel Xeon), summing to 7.6 min.", "r²SCAN+U relaxation, 8 runs (spin-polarised): from 1.8 min (18 atoms, 192 k-points, 7 steps) to 8.8 min (18 atoms, 192 k-points, 12 steps) on 16 vCPUs, summing to 36 min.", "r²SCAN+U single point with band energies, 4 runs (18 atoms, 432 k-points, spin-polarised): from 94 s (bands at 9 k-points) to 4.4 min (bands at 364 k-points) on 16 vCPUs (Intel Xeon), summing to 10 min.", "r²SCAN+U single point with density of states (18 atoms, 108 k-points, 864-point k-mesh for the density of states, spin-polarised): 63 s on 16 vCPUs (Intel Xeon).", "r²SCAN+U+SOC single point with density of states (18 atoms, 108 k-points, 864-point k-mesh for the density of states): 6.2 min on 16 vCPUs (Intel Xeon).", "r²SCAN+U+SOC single point with band energies (18 atoms, 108 k-points, bands at 17 k-points): 3.3 min on 16 vCPUs (Intel Xeon).", "Together these used 27 vCPU-hours."]}}